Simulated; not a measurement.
{"formula": "MgRh2IrB", "space_group": "P4/mmm", "property": "orbital make-up of the electronic states", "method": {"name": "r²SCAN, with Löwdin's projections of the states", "program": "our DFT code", "known_error": "In our tests on 61 crystals, our DFT code and VASP agreed within 0.05 eV on a centre and 1 point on a share nine times in ten, but another choice of orbitals often changes a share by 10 to 60% of itself, and typically moves a centre by 0.1 eV, or by 0.3 for an early metal's d and 0.7 for a metal's p."}, "notes": ["Our DFT code projects the states on free atoms' orbitals, made orthogonal by Löwdin's method, and our own script averages over energy, so counts and shares are approximate.", "A shell's centre is the mean energy of the middle 80% of its filled states, over all its element's atoms, and its marks are the means around their 10% and 90% points. Its count includes its share of the bonds, so a formally empty shell has one too.", "Energies are from the Fermi level, and states are counted down to −12 eV, or −17 for B 2p. A shell may have gaps between its marks, so its centre is a mean and needn't be a level. Weight in a distant band can pull a mark far out, and the centre too.", "Densities of states are of both spins, and are converged to about 5%, except beside narrow peaks and in dips. Those at the Fermi level are averaged over about 0.1 eV, so beside a steep edge they take in its tail.", "The rest of the states lies in shells that aren't named, such as most elements' outer s, or in no orbital, as between the atoms. Most metals' empty p shells aren't projected on, so their neighbours' counts and shares take in part of that weight.", "These states are calculated without spin–orbit coupling, which would split Ir 5d."], "values": {"filled_shells": {"Rh 4d": {"electrons_per_atom": 8.3, "centre_eV": -2.62, "lower_mark_eV": -5.4, "upper_mark_eV": -0.7}, "Ir 5d": {"electrons_per_atom": 8.0, "centre_eV": -2.77, "lower_mark_eV": -5.5, "upper_mark_eV": -0.7}, "B 2p": {"electrons_per_atom": 2.5, "centre_eV": -4.78, "lower_mark_eV": -7.0, "upper_mark_eV": -1.2}}, "states_at_the_fermi_level_per_eV_per_atom": 0.49, "mean_states_per_eV_per_atom_in_ranges_from_the_fermi_level": {"−1.5 to 0 eV": 1.09, "−0.3 to 0 eV": 0.57, "0 to 0.3 eV": 0.56, "0 to 1.5 eV": 0.3}, "shares_at_the_fermi_level_percent": {"Rh 4d": 58, "Ir 5d": 27, "B 2p": 2, "the rest": 13}, "states_at_the_fermi_level_per_eV_per_atom_of_its_element": {"Rh 4d": 0.71, "Ir 5d": 0.68, "B 2p": 0.052}}, "structure": {"cell": {"a": 4.074, "c": 4.079}, "sites": [["Mg", "1a", 0, 0, 0], ["Rh", "2e", 0, 0.5, 0.5], ["Ir", "1c", 0.5, 0.5, 0], ["B", "1d", 0.5, 0.5, 0.5]], "relaxed_in": "r²SCAN", "starting_structure": "a calculated one from the Alexandria database"}, "ground_state": {"method": "r²SCAN", "program": "our DFT code", "energy_above_hull_meV_per_atom": 76, "magnetic_order": "none"}, "notes_on_the_results": {"notes": ["Within 1.5 eV of the Fermi level the density of states, per eV and atom and averaged over about 0.1 eV, is highest (1.62) at −1.35 eV. It stays above half of that from −2.33 to −0.33 eV, which reaches beyond those 1.5 eV. Within 1.5 eV of the Fermi level it is lowest (0.032) at +1.00 eV."]}, "run_times": {"this_property": ["Our DFT code, r²SCAN single point with density of states (5 atoms, 9×9×9 k-mesh, 16×16×16 k-mesh for the density of states): 26 s on 4 vCPUs (Intel Xeon)."]}}